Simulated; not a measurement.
{"formula": "BaIrP", "space_group": "P2_13", "property": "surface energy and work function", "of": {"face": "(1 1 0)", "termination": "Ba, with BaIrP at 1.11 Å beneath it as cut"}, "method": {"name": "r²SCAN on a slab", "program": "dft", "known_error": "In our r²SCAN tests, work functions were 0.2 eV too low on average and up to 0.7 (37 faces of 16 crystals), and five elements' mean surface energies within 21% of measurement; compounds' are untested."}, "notes": ["The surface stress is rough: in our test on one face of a metal, it went from 0.8 to 1.9 N/m with the mesh and the thickness.", "The cut parts a slightly buckled plane of atoms, and a face that ends in the whole plane can have very different values.", "The slab is bare and stoichiometric. A learned potential (PET-OMat) chose its cut and starting positions, from which r²SCAN relaxed it. A reconstruction may have been missed, and no other thickness was tried.", "The values leave out spin–orbit coupling.", "The remaining notes are on the crystal's structure and ground state.", "A real form can lie above another if it is made at high pressure or temperature. DFT can also misrank two forms, as r²SCAN puts rutile above anatase, and hcp Co above bcc."], "caution": "The crystal's structure or ground state is in some doubt; see the notes after the results.", "structure": {"cell": {"a": 6.501}, "sites": [["Ba", "4a", 0.1203, 0.1203, 0.1203], ["Ir", "4a", 0.8475, 0.8475, 0.8475], ["P", "4a", 0.4029, 0.4029, 0.4029]], "relaxed_in": "r²SCAN", "starting_structure": "a calculated one from the Materials Project", "slab": {"atoms": 36, "thickness_A": 13.8, "surface_cell": {"a": 6.5, "b": 9.19, "gamma": 90.0}}}, "values": {"surface_energy_J_per_m2": 0.92, "work_function_eV": 1.86, "tensile_surface_stress_averaged_over_directions_N_per_m": 0.5, "outer_atoms_move_out_from_slab_middle_A": {"Ba": -0.13}}, "ground_state": {"method": "r²SCAN", "program": "dft", "energy_above_hull_meV_per_atom": 19, "magnetic_order": "none"}, "notes_on_the_results": {"notes": ["The cut breaks 13.4 Ba–Ba (3.98 Å), 13.4 Ba–P (3.18 to 3.41 Å), 6.7 Ba–Ir (3.39 Å) and 3.3 Ir–P (2.33 Å) bonds per nm², besides 3.3 Ba–P (3.69 Å) contacts, for the two new faces together.", "Another cut of this face gives 0.96 J/m².", "The remaining notes are on the crystal's structure and ground state.", "The crystal lies 19 meV per atom above another structure of this formula, one built by analogy with a form of BaPdP, in space group Cmce."]}, "run_times": {"this_property": ["The learned potential PET-OMat, first guess at the structure, which DFT may not use (12 atoms): 11 s on 4 vCPUs (AMD EPYC).", "The learned potential PET-OMat, screening and relaxations of candidate slabs, 3 runs (at most 112 atoms): from 43 s (1 face) to 2.2 min (7 faces) on 16 vCPUs (AMD EPYC), summing to 4.1 min.", "r²SCAN relaxation in a fixed cell, 6 runs (cell with vacuum): from 43 s (36 atoms, 16 k-points, 6 steps) to 5.2 min (72 atoms, 12 k-points, 8 steps) on 16 vCPUs, summing to 12 min.", "r²SCAN single point, 9 runs: from 36 s (12 atoms, 810 k-points) to 3.9 min (72 atoms, 24 k-points, cell with vacuum) on 16 vCPUs, summing to 12 min.", "r²SCAN single point (12 atoms, 648 k-points): 2.7 min on 4 vCPUs (AMD EPYC).", "Together these used 7.7 vCPU-hours.", "These runs were for 6 cuts of its faces together."]}}